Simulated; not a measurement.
{"formula": "Y2Zn7Al", "space_group": "P-4m2", "property": "electric field gradients and quadrupole couplings", "method": {"name": "r²SCAN", "program": "dft", "known_error": "In our tests on 74 crystals, 83 quadrupole couplings of various elements lay typically 10% from the measured ones, and within 25% four times in five, though small ones can be far off."}, "notes": ["The gradients are for atoms at rest. Vzz is the tensor's principal value of largest size. A coupling is the size of eQVzz/h, for the isotope's tabulated quadrupole moment Q (Stone, IAEA, INDC(NDS)-0833, 2021). A site's number counts its element's sites in the structure's order."], "caution": "Some of these results are doubtful; see the notes after them.", "structure": {"cell": {"a": 4.09, "c": 10.631}, "sites": [["Y", "2g", 0, 0.5, 0.2482], ["Zn", "1a", 0, 0, 0], ["Zn", "1b", 0.5, 0.5, 0], ["Zn", "1c", 0.5, 0.5, 0.5], ["Zn", "2g", 0, 0.5, 0.6398], ["Zn", "2g", 0, 0.5, 0.8652], ["Al", "1d", 0, 0, 0.5]], "relaxed_in": "r²SCAN", "starting_structure": "a calculated one from the Alexandria database"}, "values": {"sites": {"Y": {"Vzz_1e21_V_per_m2": 3.93, "asymmetry": 0.06}, "Zn1": {"Vzz_1e21_V_per_m2": -2.28, "asymmetry": 0.0, "isotope": "67Zn", "quadrupole_coupling_size_MHz": 6.73, "highest_NQR_line_MHz": 2.02}, "Zn2": {"Vzz_1e21_V_per_m2": -2.06, "asymmetry": 0.0, "isotope": "67Zn", "quadrupole_coupling_size_MHz": 6.07, "highest_NQR_line_MHz": 1.82}, "Zn3": {"Vzz_1e21_V_per_m2": -1.67, "asymmetry": 0.0, "isotope": "67Zn", "quadrupole_coupling_size_MHz": 4.92, "highest_NQR_line_MHz": 1.48}, "Zn4": {"Vzz_1e21_V_per_m2": -0.8, "asymmetry": 0.13, "isotope": "67Zn", "quadrupole_coupling_size_MHz": 2.36, "highest_NQR_line_MHz": 0.706}, "Zn5": {"Vzz_1e21_V_per_m2": 0.35, "asymmetry": 0.82, "isotope": "67Zn", "quadrupole_coupling_size_MHz": 1.05, "highest_NQR_line_MHz": 0.285}, "Al": {"Vzz_1e21_V_per_m2": -1.2, "asymmetry": 0.0, "Vzz_axis": "along c", "isotope": "27Al", "quadrupole_coupling_size_MHz": 4.26, "highest_NQR_line_MHz": 1.28}}}, "ground_state": {"method": "r²SCAN", "program": "dft", "energy_above_hull_meV_per_atom": 5, "magnetic_order": "none"}, "notes_on_the_results": {"notes": ["By Löwdin's projections, Al's p orbital along the axis of Vzz holds 1.12 electrons, and the two across it 1.09 each on average. These counts move charge from anions to cations, so they compare only between sites with like neighbours, and to about 0.03 electron. In our tests an imbalance of under 0.2 electron followed the gradient poorly.", "At Y, Zn1, Zn2, Zn3, Zn4 and Zn5, a coarser mesh of k-points may change the gradient by up to a quarter, or by 0.04 × 10²¹ V/m² where it is small.", "Where the asymmetry is near 1, Vzz's sign and axis say little."]}, "run_times": {"this_property": ["r²SCAN single point with electric field gradients (10 atoms, 2,250 k-points): 24 s on 16 vCPUs (AMD EPYC).", "r²SCAN single point with electric field gradients (10 atoms, 1,014 k-points): 40 s on 4 vCPUs (AMD EPYC).", "r²SCAN single point (10 atoms, 486 k-points): 30 s on 4 vCPUs (AMD EPYC).", "Together these used 11 vCPU-minutes."]}}